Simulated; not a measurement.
{"formula": "Li5VO4", "space_group": "P-1", "property": "relaxed structure and formation energy", "method": {"name": "r²SCAN+U (U = 1 eV on V)", "program": "dft", "known_error": "On oxides and halides with a U in our tests, it missed measured formation enthalpies by 0.03 eV per atom and volumes by 1% on average. Its competing phases and elements may have used any of our builds. Put on one zero, their energies agreed within 0.13 meV per atom in nine of ten, but about one magnetic run in fifty ended in another state."}, "notes": ["A learned potential took the relaxation's first steps, and DFT finished it. No distortion of lower symmetry was looked for, except any that an order of spins or orbitals brings, so the crystal may be unstable against one.", "The hull is built from a list of measured and predicted phases of these elements, in the same method. Most of those were relaxed by a learned potential and then loosely by DFT, which in a few left the potential's cell as it was.", "The energies of the metals with a U, and of O₂, F₂ and Cl₂, each have a shift that is fitted to measured formation enthalpies.", "A label such as Li1 counts that element's sites, in the structure's order.", "The formation energy is relative to bcc Li, V's fitted energy and O₂'s fitted energy.", "Its gap is called direct or indirect in the zone of the magnetic cell, which is twice as large as the crystal's primitive cell and folds its bands.", "In our tests on oxides, the gap in r²SCAN with a U missed measured ones by 0.5 eV on average, and was about as often too wide as too narrow.", "r²SCAN+U can choose the wrong magnetic order, or give one to a crystal that really has none.", "With a U, an order of the d orbitals can distort a crystal far more than it really does."], "caution": "Some of these results are doubtful; see the notes after them.", "values": {"formation_energy_eV_per_atom": -2.183, "energy_above_hull_meV_per_atom": 29, "band_gap_eV": 1.67, "gap_is_direct": false, "least_direct_gap_eV": 1.73, "density_g_per_cm3": 3.01, "volume_Å3_per_atom": 8.24, "magnetic_order": "antiferromagnetic", "kind_of_order_is_decided_in_this_method": true, "net_moment_μB_per_formula_unit": 0.0, "dimensions_of_bonding": 3, "is_polar": false, "nearest_neighbours_Å": {"Li–O": 1.84, "V–O": 2.01}, "neighbours": {"Li1": "6 O (2 at 2.09, 2 at 2.20 and 2 at 2.28 Å) [LiO₆ octahedron, angles 84 to 96°]", "Li2": "4 O (2 at 1.84, 1 at 1.90 and 1 at 2.01 Å) [LiO₄ tetrahedron, angles 100 to 115°]", "Li3": "4 O at 1.85 to 2.09 Å [LiO₄ tetrahedron, uneven bonds, angles 106 to 116°]", "V": "6 O (2 at 2.01, 2 at 2.05 and 2 at 2.18 Å) [VO₆ octahedron, angles 86 to 94°]", "O1": "5 Li at 1.90 to 2.09 Å and 2 V at 2.05 and 2.18 Å", "O2": "6 Li (3 at 1.84 to 1.85 and 3 at 2.09 to 2.28 Å) and 1 V at 2.01 Å"}, "shortest_distances_of_other_pairs_Å": {"Li–Li": 2.26, "Li–V": 2.56, "V–V": 3.11}, "lowest_mixture_of_other_formulas": [{"formula": "Li2O", "space_group": "Fm-3m", "share_of_atoms": 0.6, "formation_energy_eV_per_atom": -2.031, "structure_is_from": "the Materials Project"}, {"formula": "LiVO2", "space_group": "R-3m", "share_of_atoms": 0.4, "formation_energy_eV_per_atom": -2.481, "structure_is_from": "the Materials Project"}], "energy_above_that_mixture_meV_per_atom": 29}, "structure": {"cell": {"a": 3.106, "b": 5.05, "c": 5.261, "alpha": 88.12, "beta": 88.49, "gamma": 88.94}, "sites": [["Li", "1a", 0, 0, 0], ["Li", "2i", 0.0057, 0.6224, 0.6753], ["Li", "2i", 0.4966, 0.6575, 0.1522], ["V", "1f", 0.5, 0, 0.5], ["O", "2i", 0.0128, 0.225, 0.6595], ["O", "2i", 0.4962, 0.7554, 0.8101]], "relaxed_in": "r²SCAN+U (U = 1 eV on V)", "before_relaxation": {"source": "a calculated one from the Open Quantum Materials Database", "space_group": "P2/m", "cell": {"a": 5.032, "b": 3.141, "c": 5.307, "beta": 91.29}, "sites": [["Li", "1a", 0, 0, 0], ["Li", "2m", 0.3805, 0, 0.6768], ["Li", "2n", 0.3418, 0.5, 0.1538], ["V", "1f", 0, 0.5, 0.5], ["O", "2m", 0.2249, 0, 0.3422], ["O", "2n", 0.2449, 0.5, 0.8124]]}}, "notes_on_the_results": {"notes": ["The crystal's relaxation began in space group P2/m with 10 atoms in the primitive cell, and didn't keep that symmetry.", "Through its 6 O, Li1 shares edges with 8 Li and 4 V, and corners with 12 Li (Li–O–Li 119 to 170°). Through its 4 O, Li2 shares edges with 4 Li and 2 V, and corners with 10 Li (Li–O–Li 105 to 170°) and 2 V. Through its 4 O, Li3 shares edges with 5 Li and 1 V, and corners with 8 Li (Li–O–Li 105 to 122°) and 4 V. Through its 6 O, V shares edges with 10 Li and 2 V, and corners with 12 Li.", "No other structure of this formula was found to lie lower.", "Occupations of the d shells' natural orbitals, out of 1 for each spin, with U = 1 eV on V: V, majority 0.99 × 2, 0.29, 0.20, 0.16 and minority 0.24, 0.19, 0.12, 0.09, 0.08.", "The electrons with a U may settle in several states, and this is the lowest that a search found in this cell. The orbitals with a U have less symmetry than the starting structure, and the atoms were free to follow."]}, "run_times": {"relaxation_and_ground_state": ["The learned potential PET-OMat, first guess at the structure, which DFT may not use (10 atoms): 7 s on 4 vCPUs (Intel Xeon).", "r²SCAN+U single point, 11 runs: from 7 s (10 atoms, 120 k-points, spin-polarised) to 60 s (20 atoms, 240 k-points, spin-polarised) on 4 vCPUs, summing to 3.4 min.", "r²SCAN+U single point, 12 runs (spin-polarised, light settings): from 5 s (20 atoms, 4×4×4 k-mesh) to 21 s (40 atoms, 32 k-points) on 16 vCPUs, summing to 2.2 min.", "r²SCAN+U search for the lowest filling of the orbitals, 3 runs (spin-polarised, light settings): from 11 s (20 atoms, 16 k-points) to 85 s (10 atoms, 45 k-points) on 4 vCPUs, summing to 2.0 min.", "r²SCAN+U relaxation (10 atoms, 120 k-points, spin-polarised, 7 steps): 12 s on 16 vCPUs (AMD EPYC).", "r²SCAN+U relaxation, 4 runs (spin-polarised): from 23 s (10 atoms, 120 k-points, 6 steps) to 50 s (10 atoms, 480 k-points, 2 steps) on 4 vCPUs, summing to 2.4 min.", "r²SCAN+U single point with band energies (20 atoms, 240 k-points, bands at 195 k-points, spin-polarised): 4 s on one H100 GPU.", "r²SCAN+U single point with band energies (20 atoms, 240 k-points, bands at 21 k-points, spin-polarised): 64 s on 4 vCPUs (Intel Xeon 6975P-C).", "Together these used 74 vCPU-minutes and 4 s of an H100."]}}